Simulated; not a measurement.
{"formula": "Mg5Ag", "space_group": "P4/mmm", "property": "plasma frequency and Fermi velocity", "method": {"name": "r²SCAN", "program": "The DFT code and BoltzTraP2 26.3.1", "known_error": "In our tests on 28 metals, its plasma frequencies missed the measured ones by 13% in the median and were mostly too high, most of all in the magnets Fe and FeSn, at 1.7 and 2.6 times the measured."}, "notes": ["BoltzTraP2 interpolated the bands from 396 irreducible k-points. The sums over the Fermi surface are at 300 K, without spin–orbit coupling. The plasma frequency is Drude's, unscreened. All electrons are taken to have one mean free path λ, which isn't calculated. Correlations that make electrons heavier are left out."], "structure": {"cell": {"a": 3.346, "c": 11.26}, "sites": [["Mg", "1a", 0, 0, 0], ["Mg", "2g", 0, 0, 0.3588], ["Mg", "2h", 0.5, 0.5, 0.1781], ["Ag", "1d", 0.5, 0.5, 0.5]], "relaxed_in": "r²SCAN", "starting_structure": "a calculated one from the Alexandria database"}, "values": {"plasma_frequency_eV": 7.32, "rms_fermi_velocity_1e5_m_per_s": 11.5, "resistivity_times_mean_free_path_1e-16_ohm_m2": 11.0, "lowest_plasma_frequency_eV": 7.15, "highest_plasma_frequency_eV": 7.66, "resistivity_times_mean_free_path_along_best_axis_1e-16_ohm_m2": 10.8, "resistivity_times_mean_free_path_along_worst_axis_1e-16_ohm_m2": 11.1}, "ground_state": {"method": "r²SCAN", "program": "dft", "energy_above_hull_meV_per_atom": 33, "magnetic_order": "none"}, "notes_on_the_results": {"notes": ["The plasma frequency is 7.15 eV in the ab plane and 7.66 along c, with a root mean square of 7.32. On their own k-mesh, these sums have 0.33 states per eV and atom at the Fermi level.", "The resistivity times λ is 11.1 × 10⁻¹⁶ Ω m² in the ab plane and 10.8 along c, with a harmonic mean of 11.0."]}, "run_times": {"this_property": ["r²SCAN single point with band energies, 2 runs (6 atoms, 392 k-points): 13 s (bands at 72 k-points) and 22 s (bands at 164 k-points) on 4 vCPUs (Intel Xeon).", "r²SCAN single point with band energies, 3 runs (6 atoms, 392 k-points): from 5 s to 9 s (both of those: bands at 320 k-points) on 16 vCPUs, summing to 21 s.", "BoltzTraP2, band interpolation and Boltzmann transport, 3 runs (6 atoms, 6 bands): from 11 s (72 irreducible k-points) to 22 s (396 irreducible k-points) on 4 vCPUs (AMD EPYC), summing to 44 s.", "Together these used 11 vCPU-minutes."]}}